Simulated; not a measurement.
{"formula": "YMgPd5As2", "space_group": "P4/mmm", "property": "electric field gradients and quadrupole couplings", "method": {"name": "r²SCAN", "program": "our DFT code", "known_error": "In our tests on 74 crystals, 83 quadrupole couplings of various elements lay typically 10% from the measured ones, and within 25% four times in five, though small ones can be far off."}, "notes": ["The gradients are for atoms at rest. Vzz is the tensor's principal value of largest size. A coupling is the size of eQVzz/h, for the isotope's tabulated quadrupole moment Q (Stone, IAEA, INDC(NDS)-0833, 2021). A site's number counts its element's sites in the structure's order."], "caution": "Some of these results are doubtful; see the notes after them.", "structure": {"cell": {"a": 4.189, "c": 8.678}, "sites": [["Y", "1a", 0, 0, 0], ["Mg", "1b", 0, 0, 0.5], ["Pd", "1d", 0.5, 0.5, 0.5], ["Pd", "4i", 0, 0.5, 0.2851], ["As", "2h", 0.5, 0.5, 0.1401]], "relaxed_in": "r²SCAN", "starting_structure": "a calculated one from the Alexandria database"}, "values": {"sites": {"Y": {"Vzz_1e21_V_per_m2": -3.67, "asymmetry": 0.0}, "Mg": {"Vzz_1e21_V_per_m2": 0.08, "asymmetry": 0.0, "isotope": "25Mg", "quadrupole_coupling_size_MHz": 0.399, "highest_NQR_line_MHz": 0.12}, "Pd1": {"Vzz_1e21_V_per_m2": null}, "Pd2": {"Vzz_1e21_V_per_m2": null}, "As": {"Vzz_1e21_V_per_m2": 14.9, "asymmetry": 0.0, "Vzz_axis": "along c (towards a neighbouring As)", "isotope": "75As", "quadrupole_coupling_size_MHz": 112, "highest_NQR_line_MHz": 55.9}}}, "ground_state": {"method": "r²SCAN", "program": "our DFT code", "energy_above_hull_meV_per_atom": 56, "magnetic_order": "none"}, "repeats": [{"of": "a calculation of field gradients", "report": ["Where the record gives no value, any figure that this repeat has for it isn't a value either.", "Electric field gradients at As, by VASP in r²SCAN, for the crystal at rest. Vzz is the tensor's principal value of largest size, in 10²¹ V/m², and η its asymmetry. C_Q is the size of eQVzz/h, for ⁷⁵As, which has spin 3/2 and Q = +311 mb. Every atom is held where it was in our DFT code's calculation of the field gradients.", "As: Vzz = +14.1 along c (towards a neighbouring As) and η = 0, so ⁷⁵As has C_Q = 106 MHz and its NQR line at 52.9 MHz.", "Vzz at other sites: Y −3.66, Mg +0.08, Pd1 +0.64, Pd2 −2.66. Vzz at Pd is unsure, since it's what is left of large parts that cancel, on which our codes have disagreed.", "In our tests in r²SCAN, gradients of over 10²¹ V/m² differed between the two codes by 2.5% in the median, and by 14% or more at one site in ten.", "The number of sites follows from the structure, which the repeat holds, so it isn't checked."]}], "notes_on_the_results": {"notes": ["In 10²¹ V/m², Vzz comes out as +0.58 (asymmetry 0.00) at Pd1 and −2.23 (asymmetry 0.78) at Pd2. That isn't given as a value, since it's what is left of large parts that cancel, on which our codes have disagreed.", "By Löwdin's projections, As's p orbital along the axis of Vzz holds 1.04 electrons, and the two across it 1.33 each on average. These counts move charge from anions to cations, so they compare only between sites with like neighbours, and to about 0.03 electron. In our tests such counts followed large changes of a gradient, but not always those of about 10%.", "At Y and Mg, a coarser mesh of k-points may change the gradient by up to a quarter, or by 0.04 × 10²¹ V/m² where it is small."]}, "run_times": {"this_property": ["Our DFT code, r²SCAN single point with electric field gradients (9 atoms, 2,700 k-points): 23 s on 16 vCPUs (Intel Xeon).", "Our DFT code, r²SCAN single point with electric field gradients (9 atoms, 1,210 k-points): 43 s on 4 vCPUs (Intel Xeon).", "Our DFT code, r²SCAN single point (9 atoms, 576 k-points): 50 s on 4 vCPUs (Intel Xeon).", "Together these used 12 vCPU-minutes."]}}